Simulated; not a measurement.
{"formula": "Sc6SbO12", "space_group": "R-3", "property": "a calculation that gave no result", "of": {"calculation": "the phonons' Boltzmann equation", "settings": {"functional": "r2SCAN", "temperature": 300, "grain": 100}}, "method": {"name": "the phonons' Boltzmann equation, for the crystal as relaxed in r²SCAN", "program": "dft"}, "notes": ["The remaining notes are on the crystal's structure and ground state.", "r²SCAN can give a metal moments that are too large, or that the real one lacks, and can choose the wrong order."], "caution": "The crystal's structure or ground state is in some doubt; see the notes after the results.", "structure": {"cell": {"a": 9.279, "c": 8.709}, "sites": [["Sc", "18f", 0.0391, 0.2532, 0.6453], ["Sb", "3a", 0, 0, 0], ["O", "18f", 0.03, 0.1958, 0.8831], ["O", "18f", 0.0283, 0.2156, 0.3951]], "relaxed_in": "r²SCAN", "starting_structure": "a calculated one from the Alexandria database"}, "ground_state": {"method": "r²SCAN", "program": "dft", "energy_above_hull_meV_per_atom": 52, "magnetic_order": "ferromagnetic"}, "notes_on_the_results": {"notes": ["The conductivity isn't settled, since in 2 of the first 2 pairs of displaced supercells the electrons settled with other magnetic moments than the crystal's at rest. The supercells have other k-points and another smearing than the ground state, which can change a metal's moments too.", "The remaining notes are on the crystal's structure and ground state.", "The ground state's Fermi level lies about 0.2 eV below a gap of about 4.3 eV, with 1 hole between them for every 19 atoms. The crystal's carriers and moments are those of holes in its anions' p bands. A functional without exact exchange spreads such holes too far, and so can a hybrid on the same symmetric structure. A real crystal would probably trap them, on single anions or in bonds between two, and not be a magnetic metal."]}, "run_times": {"this_calculation": ["Drawing of randomly displaced supercells: 3 s on 4 vCPUs (AMD EPYC).", "r²SCAN single point, 4 runs (spin-polarised): from 40 s (57 atoms, 3×3×3 k-mesh) to 98 s (95 atoms, 16 k-points) on 16 vCPUs (AMD EPYC), summing to 4.3 min.", "Together these used 68 vCPU-minutes."]}}